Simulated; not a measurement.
{"formula": "KNa2NiO2", "space_group": "P2_1/c", "property": "effective masses", "method": {"name": "r²SCAN without spin–orbit coupling or phonons, as the bare bands' conductivity masses, averaged over each edge's carriers at 300 K", "program": "The DFT code and BoltzTraP2 26.3.1", "known_error": "We have no test on magnets or on bands as narrow as its electrons' and holes', whose masses depend strongly on the functional, and whose real carriers often hop as small polarons."}, "notes": ["A carrier's mass is the harmonic mean over directions.", "The distance to the next band is the least at one k-point, among the states within 0.1 eV of the edge.", "The moments are held in their order, which a real crystal may have lost at 300 K. Another order, even of nearly the same energy, can halve or double a heavy mass.", "Values are capped at 50 mₑ. A heavier mass is only rough, and the interpolation's noise can make it far too light.", "Coordinates of k are in the reciprocal axes of the conventional cell.", "The remaining notes are on the crystal's structure and ground state.", "r²SCAN can choose the wrong magnetic order, or give one to a crystal that really has none."], "caution": "Some of these results are doubtful; see the notes after them.", "values": {"electron_mass_mₑ": 28, "electron_masses_by_direction_mₑ": {"along [101]": 10, "at 4° from [10−1]": "over 50", "along b": "over 50"}, "electron_density_of_states_mass_mₑ": 24, "effective_density_of_conduction_states_at_300_K_per_cm3": 3e+21, "conduction_bottom_at": "Γ", "distance_to_the_next_conduction_band_of_its_spin_eV": 0.0, "hole_mass_mₑ": 18, "hole_masses_by_direction_mₑ": {"at 10° from a": 8.1, "at 10° from the normal to the ab plane": 32, "along b": "over 50"}, "hole_density_of_states_mass_mₑ": 12, "effective_density_of_valence_states_at_300_K_per_cm3": 1e+21, "valence_top_at": "zone-boundary point k = (0.5, 0, 0)", "distance_to_the_next_valence_band_of_its_spin_eV": 0.0}, "structure": {"cell": {"a": 5.752, "b": 12.409, "c": 6.253, "beta": 117.91}, "sites": [["K", "4e", 0.1227, 0.129, 0.3096], ["Na", "4e", 0.4377, 0.7465, 0.7119], ["Na", "4e", 0.4835, 0.0019, 0.7641], ["Ni", "4e", 0.0026, 0.1233, 0.7611], ["O", "4e", 0.3384, 0.6135, 0.9285], ["O", "4e", 0.3444, 0.1377, 0.9503]], "relaxed_in": "r²SCAN", "starting_structure": "a calculated one from the Materials Project"}, "ground_state": {"method": "r²SCAN", "program": "dft", "energy_above_hull_meV_per_atom": 21, "magnetic_order": "antiferromagnetic"}, "notes_on_the_results": {"notes": ["Electrons, whose edge lies at Γ: 9.96 mₑ along [101], 230 at 4° from [10−1] and 400 along b, with a harmonic mean of 28.0. Their density-of-states mass, with all bands and valleys, is 24.4 mₑ. At the edge's own wavevector, the next band of its spin lies 0.01 eV higher. Among the states within 0.1 eV of the edge, that vertical distance falls to zero.", "Holes, whose edge lies at the zone-boundary point k = (0.5, 0, 0): 8.13 mₑ at 10° from a, 31.7 at 10° from the normal to the ab plane and 99 along b, with a harmonic mean of 18.2. Their density-of-states mass, with all bands and valleys, is 11.9 mₑ. At the edge's own wavevector, the next band of its spin lies 0.04 eV lower. Among the states within 0.1 eV of the edge, that vertical distance falls to zero.", "The gap of these bands, 0.92 eV, is well under HSE06's, 3.12, but HSE06 can overstate the gaps of such compounds, so either may be the nearer.", "The remaining notes are on the crystal's structure and ground state.", "The crystal's relaxation began in space group Cmce with 24 atoms in the primitive cell, and didn't keep that symmetry.", "The pattern of the opposed spins is in doubt, since the order that was lowest in rougher runs seems to lack a change of structure by which the ground state gained.", "Without a U, the gap in r²SCAN of a compound with moments on an open d shell can be several times too narrow."]}, "run_times": {"this_property": ["r²SCAN single point with band energies, 5 runs (24 atoms, 120 k-points, spin-polarised): from 81 s (bands at 1 k-point) to 4.5 min (bands at 320 k-points) on 16 vCPUs (AMD EPYC), summing to 14 min.", "BoltzTraP2, band interpolation and Boltzmann transport (24 atoms, 8 bands, 114 irreducible k-points): 3 s on 4 vCPUs (AMD EPYC).", "Together these used 3.8 vCPU-hours."]}}